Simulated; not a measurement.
{"formula": "Pd7Se4", "space_group": "P2_12_12", "property": "Bader charges", "method": {"name": "r²SCAN, with Bader's analysis of the density", "program": "our DFT code", "known_error": "In our tests on over 100 crystals, our DFT code's and VASP's mean charges of an element differed by 0.01 e in the median, and by about 0.3 e at most, in perchlorates, where our DFT code's match a calculation with all the electrons."}, "notes": ["Sites are numbered by element in the order of the structure's list, and are given only where an element's atoms differ by 0.05 e or more.", "A Bader charge is not an oxidation state: in a salt it's usually smaller, and in an alloy it also counts how the atoms share the space.", "Our own script averages the atoms' charges, and gives any maximum of the density on a bond between two like atoms of a non-metal or metalloid to those atoms.", "Electrons between the atoms, as in an electride, count as an atom's unless the density has a maximum there."], "structure": {"cell": {"a": 7.039, "b": 10.358, "c": 5.302}, "sites": [["Pd", "2a", 0, 0, 0.1771], ["Pd", "4c", 0.0865, 0.2263, 0.4935], ["Pd", "4c", 0.1258, 0.6328, 0.8379], ["Pd", "4c", 0.1888, 0.4173, 0.1482], ["Se", "2a", 0, 0, 0.6716], ["Se", "2b", 0, 0.5, 0.5], ["Se", "4c", 0.1746, 0.7803, 0.1843]], "relaxed_in": "r²SCAN", "starting_structure": "a calculated one from the Materials Project"}, "values": {"mean_charges_e": {"Pd": 0.1, "Se": -0.17}, "charges_of_unlike_sites_e": {"Pd1": 0.11, "Pd2": 0.13, "Pd3": 0.05, "Pd4": 0.11, "Se1": -0.14, "Se2": -0.19, "Se3": -0.19}, "mean_basin_volumes_Å3": {"Pd": 16.8, "Se": 19.0}}, "ground_state": {"method": "r²SCAN", "program": "our DFT code", "energy_above_hull_meV_per_atom": 0, "magnetic_order": "none"}, "run_times": {"this_property": ["Our DFT code, r²SCAN single point with Bader charges (22 atoms, 240 k-points): 81 s on 16 vCPUs (Intel Xeon)."]}}